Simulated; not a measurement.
{"formula": "TlPu(CO3)2", "space_group": "C2/c", "property": "relaxed structure and formation energy", "method": {"name": "r²SCAN", "program": "dft", "known_error": "On compounds of Pa to Cm in our tests, with or without rVV10, it missed over 50 measured formation enthalpies by 0.07 to 0.08 eV per atom and 147 volumes by 2.2% on average."}, "notes": ["A learned potential took the relaxation's first steps, and DFT finished it. No distortion of lower symmetry was looked for, except any that an order of spins or orbitals brings, so the crystal may be unstable against one.", "The values with spin–orbit coupling rest on a further run, with no atom moved and the spins started along c. All the others leave it out. With Pa to Cm we haven't tested the coupling's effect on the formation energy against measurement, and it can differ much between functionals and between programs.", "The hull is built from a list of measured and predicted phases of these elements, in the same method. Most of those were relaxed by a learned potential and then loosely by DFT, which in a few left the potential's cell as it was.", "In our tests the cohesive energies of Th to Cm missed by up to 1 eV per atom.", "Without spin–orbit coupling, which lowers free atoms of Tl, Pb, Bi and Po, the cohesive energy is too high.", "The density takes Pu's mass number as 244.", "A label such as O1 counts that element's sites, in the structure's order.", "Our list of phases has no other structure of this formula, so none was compared.", "A partly filled 5f shell has several states in r²SCAN, and a calculation can end in one that is up to 0.1 eV per atom above the lowest, with another gap and another ranking of the magnetic orders.", "The moments on plutonium are the spins alone, without the orbital moment, which opposes the spin and is usually as large or larger. The real moments on plutonium, and their order, may be quite different, or they may vanish. With five 5f electrons plutonium's real moment is about 1 μB at most, and with six it is zero, so a larger spin here doesn't mean a larger real moment.", "Plutonium has no stable isotope, so this crystal is radioactive.", "Its gap is called direct or indirect in the zone of the magnetic cell, which is twice as large as the crystal's primitive cell and folds its bands. r²SCAN puts the filled 5f levels of plutonium too high and the empty ones too low, so the real gap may be much wider than r²SCAN's, as it was by 1.5 to 2 eV in our tests of three dioxides.", "With spin–orbit coupling a gap in r²SCAN is usually too narrow, so it needn't be nearer the real one than the gap without.", "r²SCAN can choose the wrong magnetic order, or give one to a crystal that really has none."], "caution": "Some of these results are doubtful; see the notes after them.", "structure": {"cell": {"a": 8.973, "b": 9.691, "c": 7.118, "beta": 111.29}, "sites": [["Tl", "4e", 0, 0.1129, 0.25], ["Pu", "4e", 0, 0.6086, 0.25], ["C", "8f", 0.2265, 0.3824, 0.256], ["O", "8f", 0.0867, 0.3814, 0.1113], ["O", "8f", 0.1732, 0.2137, 0.7253], ["O", "8f", 0.2435, 0.0161, 0.6196]], "relaxed_in": "r²SCAN", "before_relaxation": {"source": "a calculated one from the Alexandria database", "space_group": "C2/c", "cell": {"a": 8.892, "b": 9.873, "c": 7.286, "beta": 111.05}, "sites": [["Tl", "4e", 0, 0.1147, 0.25], ["Pu", "4e", 0, 0.6026, 0.25], ["C", "8f", 0.2274, 0.3783, 0.2495], ["O", "8f", 0.0859, 0.3844, 0.1057], ["O", "8f", 0.1766, 0.2213, 0.735], ["O", "8f", 0.2384, 0.0231, 0.6243]]}}, "values": {"formation_energy_eV_per_atom": -1.977, "energy_above_hull_meV_per_atom": 0, "cohesive_energy_eV_per_atom": 5.74, "band_gap_eV": 0.9, "gap_is_direct": true, "least_direct_gap_eV": 0.9, "density_g_per_cm3": 6.55, "volume_Å3_per_atom": 14.42, "magnetic_order": "antiferromagnetic", "kind_of_order_is_decided_in_this_method": true, "net_moment_μB_per_formula_unit": 0.0, "formation_energy_with_spin_orbit_eV_per_atom": -1.945, "band_gap_with_spin_orbit_eV": 0.78, "dimensions_of_bonding": 3, "is_polar": false, "nearest_neighbours_Å": {"C–O": 1.27, "Pu–O": 2.37, "Tl–O": 2.9}, "neighbours": {"Tl": "10 O at 2.90 to 3.33 Å [2 more O at 3.56 Å]", "Pu": "8 O at 2.37 to 2.64 Å", "C": "3 O (1 at 1.27, 1 at 1.28 and 1 at 1.30 Å)", "O1": "1 C at 1.30 Å, 2 Pu at 2.40 and 2.64 Å and 1 Tl at 2.98 Å", "O2": "1 C at 1.27 Å, 1 Pu at 2.37 Å and 2 Tl at 3.32 and 3.33 Å", "O3": "1 C at 1.28 Å, 1 Pu at 2.46 Å and 2 Tl at 2.90 and 2.94 Å"}, "shortest_distances_of_other_pairs_Å": {"Tl–C": 3.3}, "lowest_mixture_of_other_formulas": [{"formula": "CO2", "space_group": "Pa-3", "share_of_atoms": 0.375, "formation_energy_eV_per_atom": -1.365, "structure_is_from": "the Materials Project"}, {"formula": "PuO2", "space_group": "Fm-3m", "share_of_atoms": 0.3, "formation_energy_eV_per_atom": -3.581, "structure_is_from": "the Materials Project"}, {"formula": "Tl2CO3", "space_group": "C2/m", "share_of_atoms": 0.3, "formation_energy_eV_per_atom": -1.226, "structure_is_from": "the Materials Project"}, {"formula": "C", "share_of_atoms": 0.025}], "energy_above_that_mixture_meV_per_atom": -23}, "notes_on_the_results": {"notes": ["Through its 10 O, Tl shares edges with 4 Tl, 5 Pu and 4 C, and corners with 2 Pu and 2 C. Through its 8 O, Pu shares edges with 5 Tl, 2 Pu and 2 C, and corners with 2 Tl and 4 C. Through its 3 O, C shares edges with 2 Tl and 1 Pu, and corners with 1 Tl and 2 Pu.", "The formation energy is relative to hcp Tl, distorted δ-Pu (not its usual form, antiferromagnetic in r²SCAN, unlike the real metal), graphite and O₂ molecules.", "Spin–orbit coupling changes the gap by at most a third, and on average narrows the direct gaps by under a third of the least one, so the bands are taken not to be inverted by it. Its band edges weren't searched for again with spin–orbit coupling, so its gap with that may be too wide."]}, "run_times": {"relaxation_and_ground_state": ["The learned potential PET-OMat, first guess at the structure, which DFT may not use (20 atoms): 9 s on 4 vCPUs (AMD EPYC).", "r²SCAN single point, 3 runs (20 atoms, spin-polarised): from 45 s to 2.1 min (both of those: 45 k-points, light settings) on 4 vCPUs (Intel Xeon), summing to 4.3 min.", "r²SCAN single point, 13 runs (spin-polarised): from 9 s (20 atoms, 48 k-points, light settings) to 96 s (20 atoms, 144 k-points) on 16 vCPUs, summing to 8.2 min.", "r²SCAN relaxation, 4 runs (spin-polarised): from 96 s (20 atoms, 144 k-points, 2 steps) to 7.3 min (20 atoms, 84 k-points, 17 steps) on 16 vCPUs (Intel Xeon), summing to 15 min.", "r²SCAN single point with band energies, 3 runs (40 atoms, spin-polarised): from 55 s (24 k-points, bands at 15 k-points) to 3.9 min (72 k-points, bands at 67 k-points) on 16 vCPUs (Intel Xeon), summing to 6.6 min.", "r²SCAN+SOC single point with band energies (40 atoms, 24 k-points, bands at 15 k-points): 13 min on 16 vCPUs (Intel Xeon).", "Together these used 12 vCPU-hours."]}}